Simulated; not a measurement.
{"formula": "ErBe13", "space_group": "Fm-3c", "property": "orbital make-up of the electronic states", "method": {"name": "r²SCAN, with Löwdin's projections of the states", "program": "our DFT code", "known_error": "In our tests on 61 crystals, our DFT code and VASP agreed within 0.05 eV on a centre and 1 point on a share nine times in ten, but another choice of orbitals often changes a share by 10 to 60% of itself, and typically moves a centre by 0.1 eV, or by 0.3 for an early metal's d and 0.7 for a metal's p."}, "notes": ["Our DFT code projects the states on free atoms' orbitals, made orthogonal by Löwdin's method, and our own script averages over energy, so counts and shares are approximate.", "A shell's centre is the mean energy of the middle 80% of its filled states, over all its element's atoms, and its marks are the means around their 10% and 90% points. Its count includes its share of the bonds, so a formally empty shell has one too.", "Energies are from the Fermi level, and states are counted down to −17 eV. A shell may have gaps between its marks, so its centre is a mean and needn't be a level. Weight in a distant band can pull a mark far out, and the centre too.", "Densities of states are of both spins, and are converged to about 5%, except beside narrow peaks and in dips. Those at the Fermi level are averaged over about 0.1 eV, so beside a steep edge they take in its tail.", "The d shell of Er is wide enough to take in part of the neighbours' states, so its weight in the filled states and at the Fermi level can be too high.", "The remaining notes are on the crystal's structure and ground state.", "Er is calculated as trivalent, with its 4f electrons held in the core, so their moment and levels are left out. Its PAW file is pslibrary's, regenerated with an added f projector that was set by agreement with VASP."], "caution": "Some of these results are doubtful; see the notes after them.", "values": {"filled_shells": {"Er 5d": {"electrons_per_atom": 2.0, "centre_eV": -2.57, "lower_mark_eV": -6.1, "upper_mark_eV": -0.4}}, "states_at_the_fermi_level_per_eV_per_atom": 0.17, "mean_states_per_eV_per_atom_in_ranges_from_the_fermi_level": {"−1.5 to 0 eV": 0.15, "−0.3 to 0 eV": 0.2, "0 to 0.3 eV": 0.2, "0 to 1.5 eV": 0.14}, "shares_at_the_fermi_level_percent": {"Er 5d": 23, "the rest": 77}, "states_at_the_fermi_level_per_eV_per_atom_of_its_element": {"Er 5d": 0.55}}, "structure": {"cell": {"a": 10.147}, "sites": [["Er", "8a", 0.25, 0.25, 0.25], ["Be", "8b", 0, 0, 0], ["Be", "96i", 0, 0.1143, 0.1767]], "relaxed_in": "r²SCAN", "starting_structure": "a calculated one from the Materials Project"}, "ground_state": {"method": "r²SCAN", "program": "our DFT code", "energy_above_hull_meV_per_atom": 0, "magnetic_order_without_4f_moments": "none"}, "notes_on_the_results": {"notes": ["Within 1.5 eV of the Fermi level the density of states, per eV and atom and averaged over about 0.1 eV, is highest (0.32) at the lower end of that range. Within 1.5 eV of the Fermi level it is lowest (0.058) at −0.65 eV.", "The rest of the states lies in shells that aren't named, such as most elements' outer s, or in no orbital, as between the atoms. At the Fermi level it is so large that the named shells are a poor description. Most metals' empty p shells aren't projected on, so their neighbours' counts and shares take in part of that weight."]}, "run_times": {"this_property": ["Our DFT code, r²SCAN single point with density of states (28 atoms, 6×6×6 k-mesh, 11×11×11 k-mesh for the density of states): 10 s on 16 vCPUs (AMD EPYC)."]}}